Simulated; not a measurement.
{"formula": "Ca2B8O15", "space_group": "P-1", "property": "effective masses", "method": {"name": "r²SCAN without spin–orbit coupling or phonons, as the bare bands' conductivity masses, averaged over each edge's carriers at 300 K", "program": "The DFT code and BoltzTraP2 26.3.1"}, "notes": ["A carrier's mass is the harmonic mean over directions.", "The distance to the next band is the least at one k-point, among the states within 0.1 eV of the edge.", "A density-of-states mass is that of one band with both spins which would hold as many carriers.", "The moments are held in their order, which a real crystal may have lost at 300 K. Another order, even of nearly the same energy, can halve or double a heavy mass.", "Values are capped at 50 mₑ. A heavier mass is only rough, and the interpolation's noise can make it far too light.", "Coordinates of k are in the reciprocal axes of the conventional cell.", "The remaining notes are on the crystal's structure and ground state.", "Where the moments lie on non-metals, the gap in r²SCAN can be far narrower than a hybrid functional's.", "r²SCAN can choose the wrong magnetic order, or give one to a crystal that really has none."], "caution": "Some of these results are doubtful; see the notes after them.", "values": {"electron_mass_mₑ": "over 50", "electron_masses_by_direction_mₑ": {"at 5° from the normal to the bc plane": "over 50", "at 5° from [01−1]": "over 50", "at 2° from [011]": "over 50"}, "electron_density_of_states_mass_mₑ": 15, "effective_density_of_conduction_states_at_300_K_per_cm3": 1.4e+21, "conduction_bottom_at": "zone-boundary point k = (0, 0, 0.5)", "distance_to_the_next_conduction_band_of_its_spin_eV": 0.07, "distance_to_the_conduction_bottom_of_the_other_spin_eV": 3.16, "hole_mass_mₑ": 19, "hole_masses_by_direction_mₑ": {"at 5° from a": 8.0, "at 7° from c": 43, "at 5° from the normal to the ac plane": "over 50"}, "hole_density_of_states_mass_mₑ": 8.0, "effective_density_of_valence_states_at_300_K_per_cm3": 5.7e+20, "valence_top_at": "zone-boundary point k = (0.5, 0, 0)", "distance_to_the_next_valence_band_of_its_spin_eV": 0.05, "distance_to_the_valence_top_of_the_other_spin_eV": 0.11}, "structure": {"cell": {"a": 6.465, "b": 9.434, "c": 9.769, "alpha": 115.43, "beta": 89.8, "gamma": 100.07}, "sites": [["Ca", "2i", 0.0214, 0.2025, 0.2498], ["Ca", "2i", 0.339, 0.1762, 0.678], ["B", "2i", 0.0324, 0.1585, 0.9298], ["B", "2i", 0.0873, 0.3969, 0.6342], ["B", "2i", 0.2249, 0.828, 0.4719], ["B", "2i", 0.26, 0.9526, 0.2821], ["B", "2i", 0.2597, 0.5402, 0.3411], ["B", "2i", 0.3086, 0.7521, 0.0198], ["B", "2i", 0.4264, 0.5993, 0.76], ["B", "2i", 0.4356, 0.8262, 0.6818], ["O", "2i", -0.0055, 0.7627, 0.4492], ["O", "2i", 0.0407, 0.9301, 0.2292], ["O", "2i", 0.0423, 0.4936, 0.3419], ["O", "2i", 0.1164, 0.7618, 0.968], ["O", "2i", 0.1003, 0.0476, 0.9901], ["O", "2i", 0.2148, 0.2608, 0.9167], ["O", "2i", 0.2813, 0.9565, 0.4307], ["O", "2i", 0.2904, 0.4368, 0.689], ["O", "2i", 0.2914, 0.8972, 0.6378], ["O", "2i", 0.3544, 0.115, 0.2952], ["O", "2i", 0.3404, 0.6981, 0.7023], ["O", "2i", 0.3445, 0.6979, 0.3897], ["O", "2i", 0.3692, 0.8312, 0.1734], ["O", "2i", 0.3583, 0.4152, 0.2879], ["O", "2i", 0.4385, 0.6667, 0.9233]], "relaxed_in": "r²SCAN", "starting_structure": "a calculated one from the Materials Project"}, "ground_state": {"method": "r²SCAN", "program": "dft", "energy_above_hull_meV_per_atom": 73, "magnetic_order": "ferromagnetic", "kind_of_order_is_decided_in_this_method": false}, "notes_on_the_results": {"notes": ["Electrons, whose edge lies at the zone-boundary point k = (0, 0, 0.5): 170 mₑ at 5° from the normal to the bc plane, 540 at 5° from [01−1] and 820 at 2° from [011], with a harmonic mean of 340. Their density-of-states mass, that of one band with both spins which would hold as many carriers as all their valleys do, is 14.9 mₑ. At the edge's own wavevector, the next band of its spin lies 0.09 eV higher. Among the states within 0.1 eV of the edge, that vertical distance falls to about 0.07 eV. The other spin's edge lies about 3.16 eV higher.", "Holes, whose edge lies at the zone-boundary point k = (0.5, 0, 0): 7.97 mₑ at 5° from a, 42.9 at 7° from c and 120 at 5° from the normal to the ac plane, with a harmonic mean of 19.1. Their density-of-states mass, that of one band with both spins which would hold as many carriers as all their valleys do, is 8.00 mₑ. At the edge's own wavevector, the next band of its spin lies 0.07 eV lower. Among the states within 0.1 eV of the edge, that vertical distance falls to about 0.05 eV. The other spin's edge lies about 0.11 eV lower.", "The gap of these bands, 1.86 eV, is well under HSE06's, 3.37, so their edges may be other states than the real ones, or have other shapes.", "The remaining notes are on the crystal's structure and ground state.", "The crystal's relaxation moved far from the starting structure.", "The magnetic order is undecided, since the lowest states are too close to rank with confidence.", "The gap depends on the order: in r²SCAN and on the same k-points, another state, with opposed spins and no net moment, has a gap that is 0.08 eV wider."], "on_the_method": {"known_error": "We have no test on magnets or on bands as narrow as its electrons' and holes', whose masses depend strongly on the functional, and whose real carriers often hop as small polarons."}}, "run_times": {"this_property": ["r²SCAN single point with band energies, 5 runs (50 atoms, 80 k-points, spin-polarised): from 47 s (bands at 1 k-point) to 2.9 min (bands at 320 k-points) on 16 vCPUs (AMD EPYC), summing to 10 min.", "BoltzTraP2, band interpolation and Boltzmann transport (50 atoms, 14 bands, 318 irreducible k-points): 5 s on 4 vCPUs (AMD EPYC).", "Together these used 2.7 vCPU-hours."]}}